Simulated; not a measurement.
{"formula": "Nb2Rh9Zn", "space_group": "P4/mmm", "property": "optical response and colour of a metal", "method": {"name": "r²SCAN", "program": "dft", "known_error": "In our tests on 21 metals, its reflectance near 633 nm missed the measured one by 4 percentage points in the median, but by 19 to 28 in copper, TiN and AuAl₂, and in an earlier test by 38 in VN."}, "notes": ["The spectrum is that of independent particles, without local fields or spin–orbit coupling. The free electrons' damping isn't calculated, but taken as 0.1 eV. The transitions between bands are smeared by 0.1 eV, and their lifetimes, which would smooth peaks and dips, are left out.", "A reflectance is a flat surface's at normal incidence, and the colour is that of its mirror reflection in daylight. They and ε are means over polarisations. The film is free-standing and has that mean ε, and the sunlight is AM1.5G. The sphere is far smaller than the wavelength, and a value for a range is a mean over photon energy. The dip is the lowest clear local minimum from 390 to 750 nm, and its place is only rough.", "The lowest plasmon is taken as the first energy at which ε₁ rises through zero with an ε₂ under 2, or under 5 if that zero is sharp. The strongest peak of energy loss can lie far higher. Over 8 eV ε₁ often grazes zero, so the plasmon can be many eV wide, and another zero could have counted. Its energy hasn't been tested against measurement."], "structure": {"cell": {"a": 3.854, "c": 11.491}, "sites": [["Nb", "2g", 0, 0, 0.3276], ["Rh", "1c", 0.5, 0.5, 0], ["Rh", "2e", 0, 0.5, 0.5], ["Rh", "2h", 0.5, 0.5, 0.3336], ["Rh", "4i", 0, 0.5, 0.1661], ["Zn", "1a", 0, 0, 0]], "relaxed_in": "r²SCAN", "starting_structure": "a calculated one from the Alexandria database"}, "values": {"unscreened_plasma_energy_of_free_electrons_eV": 5.02, "least_unscreened_plasma_energy_over_polarisations_eV": 4.1, "polarisation_of_plasmon_and_onset": "across c", "lowest_plasmon_eV": 9.96, "interband_onset_eV": null, "reflectance_percent": {"450 nm": 67, "550 nm": 64, "633 nm": 65, "650 nm": 65}, "permittivity_at_633_nm": {"ε1": -2.4, "ε2": 40}, "dip_in_reflectance": {"wavelength_nm": 510, "reflectance_percent": 63}, "interband_ε2": {"0.5 eV": 68, "0.75 eV": 57, "1 eV": 60, "1.25 eV": 57, "1.5 eV": 46, "2 eV": 39, "3 eV": 28, "5 eV": 7.2}, "plasmonic_quality_−ε1/ε2_at_633_nm": 0.06, "colour_CIELAB": {"L*": 84, "a*": 2, "b*": -2, "C*": 3}, "sunlight_absorbed_by_an_opaque_piece_percent": 32, "daylight_through_a_10_nm_film_percent": 11, "width_of_hyperbolic_range_eV": 0.0, "absorption_of_a_small_sphere_in_water_um2_per_um3": {"400 to 700 nm": 7.5, "700 to 1350 nm": 2.8}, "mean_interband_ε2_from_800_to_2500_nm": 56}, "ground_state": {"method": "r²SCAN", "program": "dft", "energy_above_hull_meV_per_atom": 19, "magnetic_order": "none"}, "notes_on_the_results": {"notes": ["The free electrons' plasma energy is 5.02 eV (5.4 across c and 4.1 along c). The plasmon is given for light polarised across c, where the crystal conducts best. That polarisation's ε₁ first rises through zero at 0.90 eV, but with an ε₂ of 60 that is too damped to count as a plasmon. The lowest zero that is sharp, or has little loss, is the plasmon at 9.96 eV.", "For light polarised across c, the ε₂ of the transitions between bands is already over 1 at 0.3 eV, the lowest energy that is looked at, so no onset is given. A clear window, in which it stays under 1 just above the plasmon, is looked for only where the plasmon lies under 5 eV.", "The absorption of a small sphere of it in water has no strong, clear peak between 0.5 and 5 eV, but rises to 55 μm² per μm³ by 5 eV. The sphere's plasmon needs ε₁ near −3.5 and a small ε₂.", "From 0.72 eV to 0.90 eV, ε₁ is negative for one polarisation and positive for another, and that is the widest of several such stretches. But to count as hyperbolic it has to be larger in size than ε₂ in both, and no such range is 0.05 eV wide. Within that stretch it comes nearest at 0.80 eV, where ε is −6.7 + 59i across c and 8.3 + 70i along c."]}, "run_times": {"this_property": ["r²SCAN single point with independent-particle optics (12 atoms, 384 k-points, 192-point k-mesh for the optics, 207 bands, k·p interpolation between the k-points): 3.7 min on 4 vCPUs (Intel Xeon)."]}}